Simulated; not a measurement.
{"material": "amorphous Hf₀.₅Mg₀.₅O₀.₉₁N₀.₃₉ on InGaAs₂", "family": "amorphous insulators on silicon, germanium and other cubic channels", "design": {"channel": "InGaAs2", "host": "Hf", "guest": "Mg", "share": 0.5, "nitrogen": 0.3}, "what": "one periodic stack of amorphous Hf₀.₅Mg₀.₅O₀.₉₁N₀.₃₉ and InGaAs₂(001), with two interfaces", "formula": "Ga24Hf34In24Mg34As40N30O69", "method": "A stack is periodic, with two abrupt interfaces on InGaAs₂(001), and has no native oxide, interlayer, hydrogen or fixed charge. Both of the channel's faces end in Ga and In. The insulator has just enough extra anions to take the electrons of the faces' cut bonds. The channel is an unstrained, ordered cell of eight atoms, and not a random alloy. The insulator was melted and quenched between the faces by the learned potential PET-MAD, with every mass set to 25 u, under restraints that keep the channel whole, its back bonds free of anions, the anions apart and the film unpolarised. Then r²SCAN relaxed it for up to about eight steps at one k-point, with the channel's inner planes held, and lined up the two sides by the potentials at their atoms. The insulator's edges are medians over 6 cells of the glass alone, which PET-MAD quenched and r²SCAN relaxed. They are from PBE0 with 1/ε∞ of exact exchange, in one snapshot of PET-MAD's zero-point and 300 K vibrations. The channel's edges are HSE06's at r²SCAN's lattice, with the valence edge raised as spin–orbit coupling raises r²SCAN's. The code is our DFT code, but for the channel's lattice and spin–orbit shift and the glass's ε∞, which are VASP's.", "check_against_measurements": {"summary": "This method failed its check, against internal photoemission from one group on 12 channels and photoemission from seven groups on silicon. Between channels, a change in the insulator's conduction edge over the channel's valence edge was 0.68 eV off (root mean square), where 0.5 was allowed and predicting no change gives 0.70. A change of insulator was 0.69 eV off for electrons, against 0.64, and 0.87 for holes, against 0.92. Without silica, both were about twice as far off as predicting no change. Against internal photoemission, the conduction edges of insulators other than silica lay 0.5 eV too low on silicon, on average, and 0.5 eV too high on germanium. Barriers for holes were 0.7 eV too high on average, and Al₂O₃'s and HfO₂'s on silicon 0.9 to 2.3 eV too high. Nine of the alloy channels weren't compared, SiGe among them. The channel's gap, which the barrier for electrons subtracts, is unchecked, as are the density, the permittivity and the bonds.", "properties": {}}, "caveats": ["The potential feels no long-range field, and it sets where the ions near the interface end up, and so the interface's dipole. Melting eight pairs again in r²SCAN moved their mean barriers by up to 0.7 eV, and the standard errors leave that out.", "A stack has a gap if r²SCAN gives it over 0.3 eV at its one k-point. The others are averaged in, and the mean is unsound if they are the majority.", "By our own rule, a cell is partly crystallised if its cations' strongest Bragg peak is over half a perfect crystal's. Glassy ones have 0.15 to 0.4 of it, and some lie between.", "The hybrid's gaps of these glasses can miss those of real films by about 2 eV either way. Silica's is 9.9 eV against a measured 8.9 (Afanas'ev and Stesmans, 2000)."], "against_photoemission": "This very pair wasn't compared. In the check's HfO₂ on InGaAs₂, the insulator's conduction edge over the channel's valence edge is within 0.1 eV of one group's measured value, and the barrier for holes is 0.55 eV above what follows from that group's gap of the insulator. Nitrogen moves the valence edge, and this design may miss by another amount.", "this_stack": {"electron_barrier_ev": 2.42, "hole_barrier_ev": 1.418, "r2scan_gap_at_one_k_point_ev": 1.429}, "mean_of_all_stacks": {"electron_barrier_ev": 2.397, "hole_barrier_ev": 1.441, "percent_with_a_gap": 100.0}, "partly_crystallised": false, "strongest_bragg_peak_of_the_cations": 0.207, "mean_atom_of_the_channel_faces": {"bonds_to_insulator_anions": 1.812, "bonds_to_insulator_cations": 0.312, "bonds_along_the_face": 0.0, "share_with_under_four_bonds": 0.25}, "largest_force_left_ev_angstrom": 0.426, "quench_ps": 14.4, "structure_from_learned_potential": {"lattice_angstrom": [[11.782, 0.0, 0.0], [0.0, 11.782, 0.0], [0.0, 0.0, 32.249]], "sites_fractional": [["Ga", 0.9528, 0.0093, 0.4618], ["In", 0.3068, 0.2815, 0.4574], ["Ga", 0.9898, 0.4778, 0.4629], ["In", 0.2634, 0.7862, 0.4453], ["Ga", 0.4618, 0.9858, 0.4574], ["In", 0.7618, 0.2979, 0.4582], ["Ga", 0.4764, 0.508, 0.4578], ["In", 0.7098, 0.6918, 0.4562], ["As", 0.1207, 0.3648, 0.4161], ["As", 0.3874, 0.1268, 0.4076], ["As", 0.0852, 0.8815, 0.4148], ["As", 0.3751, 0.6293, 0.4078], ["As", 0.6025, 0.3834, 0.4119], ["As", 0.8651, 0.1372, 0.4127], ["As", 0.6054, 0.8626, 0.4157], ["As", 0.8828, 0.6117, 0.4149], ["Ga", 0.0016, 0.2492, 0.3671], ["In", 0.2416, 0.999, 0.3663], ["Ga", 0.9923, 0.7458, 0.3665], ["In", 0.2403, 0.4926, 0.3656], ["Ga", 0.5033, 0.2496, 0.3638], ["In", 0.7408, 0.9925, 0.3675], ["Ga", 0.5001, 0.7498, 0.3642], ["In", 0.747, 0.4966, 0.3651], ["As", 0.1151, 0.125, 0.3197], ["As", 0.385, 0.375, 0.3197], ["As", 0.1151, 0.625, 0.3197], ["As", 0.385, 0.875, 0.3197], ["As", 0.6151, 0.125, 0.3197], ["As", 0.885, 0.375, 0.3197], ["As", 0.6151, 0.625, 0.3197], ["As", 0.885, 0.875, 0.3197], ["Ga", 0.0, 0.0, 0.274], ["In", 0.25, 0.25, 0.274], ["Ga", 0.0, 0.5, 0.274], ["In", 0.25, 0.75, 0.274], ["Ga", 0.5, 0.0, 0.274], ["In", 0.75, 0.25, 0.274], ["Ga", 0.5, 0.5, 0.274], ["In", 0.75, 0.75, 0.274], ["As", 0.1151, 0.375, 0.2283], ["As", 0.385, 0.125, 0.2283], ["As", 0.1151, 0.875, 0.2283], ["As", 0.385, 0.625, 0.2283], ["As", 0.6151, 0.375, 0.2283], ["As", 0.885, 0.125, 0.2283], ["As", 0.6151, 0.875, 0.2283], ["As", 0.885, 0.625, 0.2283], ["Ga", 0.0, 0.25, 0.1827], ["In", 0.25, 0.0, 0.1827], ["Ga", 0.0, 0.75, 0.1827], ["In", 0.25, 0.5, 0.1827], ["Ga", 0.5, 0.25, 0.1827], ["In", 0.75, 0.0, 0.1827], ["Ga", 0.5, 0.75, 0.1827], ["In", 0.75, 0.5, 0.1827], ["As", 0.1151, 0.125, 0.137], ["As", 0.385, 0.375, 0.137], ["As", 0.1151, 0.625, 0.137], ["As", 0.385, 0.875, 0.137], ["As", 0.6151, 0.125, 0.137], ["As", 0.885, 0.375, 0.137], ["As", 0.6151, 0.625, 0.137], ["As", 0.885, 0.875, 0.137], ["Ga", 0.0013, 0.0062, 0.0916], ["In", 0.2563, 0.2407, 0.0905], ["Ga", 0.0009, 0.5008, 0.0932], ["In", 0.2461, 0.7552, 0.0919], ["Ga", 0.5076, 0.9951, 0.0923], ["In", 0.7515, 0.2477, 0.0898], ["Ga", 0.5064, 0.4985, 0.093], ["In", 0.7509, 0.7507, 0.0908], ["As", 0.1186, 0.3776, 0.0482], ["As", 0.3973, 0.1176, 0.0435], ["As", 0.1252, 0.8948, 0.0469], ["As", 0.3995, 0.6374, 0.0483], ["As", 0.6287, 0.3871, 0.0448], ["As", 0.8915, 0.129, 0.0398], ["As", 0.6454, 0.9036, 0.0456], ["As", 0.8912, 0.6229, 0.048], ["Ga", 0.9909, 0.2762, 0.9987], ["In", 0.2709, 0.9949, 0.9924], ["Ga", 0.0002, 0.7636, 0.0088], ["In", 0.2889, 0.476, 0.0139], ["Ga", 0.5061, 0.2657, 0.0045], ["In", 0.8414, 0.9868, 0.9804], ["Ga", 0.5079, 0.7912, 0.0122], ["In", 0.767, 0.5051, 0.9953], ["Mg", 0.5941, 0.4593, 0.7679], ["O", 0.3886, 0.1618, 0.7327], ["Mg", 0.9703, 0.9357, 0.5466], ["O", 0.7726, 0.979, 0.7421], ["Hf", 0.0682, 0.372, 0.7866], ["Hf", 0.2345, 0.756, 0.6929], ["O", 0.1811, 0.7853, 0.8868], ["O", 0.049, 0.419, 0.6418], ["Hf", 0.2931, 0.2964, 0.8428], ["N", 0.6689, 0.7504, 0.6027], ["O", 0.7298, 0.7485, 0.5174], ["Hf", 0.0218, 0.0902, 0.8124], ["N", 0.9995, 0.5229, 0.8042], ["O", 0.7317, 0.039, 0.9276], ["Mg", 0.009, 0.4257, 0.9359], ["O", 0.1314, 0.3342, 0.5261], ["N", 0.3913, 0.1399, 0.819], ["Mg", 0.8599, 0.3272, 0.7268], ["Mg", 0.3898, 0.2831, 0.9314], ["Mg", 0.4967, 0.4435, 0.8589], ["O", 0.0402, 0.8545, 0.6976], ["O", 0.949, 0.2864, 0.5801], ["O", 0.5111, 0.9814, 0.7514], ["O", 0.5315, 0.3009, 0.7567], ["Hf", 0.8285, 0.6619, 0.6007], ["O", 0.6149, 0.3545, 0.8865], ["O", 0.1991, 0.88, 0.6471], ["Mg", 0.8805, 0.3712, 0.6376], ["Mg", 0.6096, 0.1548, 0.5355], ["Hf", 0.99, 0.5981, 0.8623], ["Mg", 0.5895, 0.9332, 0.9254], ["O", 0.3718, 0.6351, 0.9172], ["Hf", 0.1175, 0.6385, 0.7776], ["O", 0.2216, 0.2598, 0.7828], ["O", 0.5733, 0.5944, 0.8683], ["Mg", 0.1179, 0.9918, 0.7068], ["O", 0.9044, 0.4524, 0.8865], ["Mg", 0.5927, 0.237, 0.6215], ["O", 0.6533, 0.1387, 0.8226], ["O", 0.5177, 0.0567, 0.8924], ["O", 0.4162, 0.7684, 0.6011], ["N", 0.9481, 0.2492, 0.8025], ["N", 0.0157, 0.7608, 0.8022], ["N", 0.3904, 0.4186, 0.8114], ["Hf", 0.6801, 0.9165, 0.5185], ["O", 0.4043, 0.823, 0.6912], ["Hf", 0.358, 0.8559, 0.5474], ["N", 0.3356, 0.9086, 0.4837], ["O", 0.0385, 0.1449, 0.8695], ["N", 0.8976, 0.3739, 0.4927], ["O", 0.6208, 0.1498, 0.6747], ["N", 0.1988, 0.9923, 0.8232], ["Mg", 0.3455, 0.168, 0.561], ["O", 0.496, 0.2362, 0.5701], ["Hf", 0.2404, 0.8169, 0.83], ["O", 0.806, 0.218, 0.8811], ["O", 0.38, 0.3517, 0.9853], ["Hf", 0.2024, 0.0282, 0.6194], ["O", 0.6822, 0.0187, 0.5664], ["O", 0.3569, 0.4058, 0.8922], ["O", 0.9363, 0.5334, 0.5688], ["Mg", 0.6183, 0.3033, 0.7044], ["Hf", 0.643, 0.1836, 0.8983], ["Hf", 0.8733, 0.809, 0.833], ["Mg", 0.3484, 0.2603, 0.6499], ["O", 0.8747, 0.2303, 0.6739], ["N", 0.8655, 0.7264, 0.6593], ["N", 0.2855, 0.6103, 0.6606], ["O", 0.5585, 0.9362, 0.6526], ["Mg", 0.742, 0.0065, 0.8013], ["Hf", 0.437, 0.0032, 0.6916], ["O", 0.2774, 0.9704, 0.7253], ["N", 0.2503, 0.9752, 0.9292], ["O", 0.85, 0.9496, 0.5011], ["Hf", 0.5644, 0.7644, 0.8367], ["O", 0.3515, 0.0912, 0.6491], ["N", 0.2874, 0.0017, 0.5652], ["N", 0.717, 0.4357, 0.813], ["O", 0.2923, 0.1886, 0.8949], ["Hf", 0.5897, 0.6655, 0.5503], ["Hf", 0.5513, 0.6657, 0.9272], ["O", 0.1017, 0.5453, 0.9098], ["N", 0.0236, 0.3783, 0.7253], ["O", 0.7915, 0.5212, 0.6407], ["N", 0.7034, 0.8419, 0.8124], ["Mg", 0.4358, 0.8117, 0.7522], ["O", 0.5795, 0.5966, 0.4876], ["Mg", 0.8295, 0.5533, 0.7882], ["Hf", 0.5232, 0.14, 0.7799], ["Hf", 0.7317, 0.6121, 0.6907], ["Mg", 0.321, 0.8021, 0.9244], ["Mg", 0.8844, 0.0719, 0.8927], ["O", 0.2376, 0.7314, 0.5523], ["O", 0.7239, 0.3338, 0.6042], ["Mg", 0.9512, 0.1263, 0.6295], ["N", 0.1883, 0.5192, 0.5745], ["O", 0.0854, 0.576, 0.4954], ["O", 0.714, 0.5391, 0.5623], ["Hf", 0.0688, 0.6367, 0.5535], ["O", 0.8178, 0.6312, 0.8446], ["O", 0.3072, 0.1683, 0.5039], ["N", 0.4811, 0.8151, 0.9574], ["Hf", 0.3221, 0.6183, 0.5968], ["N", 0.2319, 0.6254, 0.8305], ["Hf", 0.2647, 0.0815, 0.7732], ["Mg", 0.8006, 0.7347, 0.9284], ["O", 0.698, 0.2884, 0.5202], ["O", 0.5797, 0.0386, 0.4918], ["Hf", 0.256, 0.5474, 0.8853], ["Mg", 0.7124, 0.8207, 0.7489], ["O", 0.8907, 0.9916, 0.8329], ["Mg", 0.9484, 0.7304, 0.7165], ["O", 0.0363, 0.0063, 0.5963], ["Hf", 0.7708, 0.0937, 0.6963], ["O", 0.0476, 0.0652, 0.5048], ["Mg", 0.1022, 0.2338, 0.7039], ["Mg", 0.9568, 0.293, 0.8658], ["N", 0.4035, 0.8571, 0.8518], ["Hf", 0.5382, 0.7629, 0.6487], ["O", 0.8998, 0.3954, 0.9797], ["Hf", 0.1406, 0.4735, 0.6919], ["Mg", 0.2181, 0.0359, 0.5058], ["Mg", 0.1298, 0.1259, 0.9199], ["Mg", 0.4304, 0.5004, 0.6746], ["N", 0.6997, 0.5889, 0.9437], ["N", 0.9399, 0.7623, 0.8887], ["N", 0.8944, 0.8226, 0.9706], ["O", 0.0983, 0.1115, 0.6642], ["O", 0.5709, 0.5869, 0.6611], ["O", 0.144, 0.3706, 0.8504], ["Hf", 0.119, 0.361, 0.5875], ["O", 0.239, 0.2454, 0.6012], ["O", 0.9939, 0.0132, 0.9342], ["O", 0.5455, 0.2219, 0.9506], ["Hf", 0.3578, 0.0304, 0.8715], ["N", 0.3772, 0.422, 0.4908], ["O", 0.7151, 0.4518, 0.7196], ["O", 0.5052, 0.3507, 0.6557], ["Hf", 0.3537, 0.3413, 0.7469], ["O", 0.645, 0.7894, 0.8994], ["O", 0.7444, 0.2172, 0.744], ["N", 0.2606, 0.3469, 0.6924], ["O", 0.12, 0.7506, 0.9698], ["N", 0.9667, 0.7726, 0.5796], ["Hf", 0.7317, 0.4858, 0.8715], ["N", 0.8429, 0.9925, 0.6485], ["O", 0.0915, 0.6396, 0.7134], ["O", 0.6356, 0.7563, 0.7021], ["Hf", 0.8093, 0.3951, 0.5514], ["Hf", 0.9622, 0.865, 0.6401], ["O", 0.0963, 0.1003, 0.7524], ["O", 0.4403, 0.4922, 0.7344], ["Mg", 0.6995, 0.9348, 0.6187], ["Mg", 0.7646, 0.2648, 0.8066], ["N", 0.5054, 0.6804, 0.7874], ["O", 0.0678, 0.2679, 0.9481], ["N", 0.2701, 0.7373, 0.7592], ["Hf", 0.3637, 0.5828, 0.7834], ["N", 0.4727, 0.5423, 0.5778], ["Mg", 0.4676, 0.3932, 0.5448], ["Mg", 0.0054, 0.2375, 0.5159], ["O", 0.527, 0.8258, 0.5313], ["Mg", 0.6259, 0.4778, 0.6171], ["Hf", 0.0545, 0.849, 0.9264], ["O", 0.8133, 0.6699, 0.7447], ["Mg", 0.218, 0.4704, 0.5115], ["O", 0.2139, 0.4847, 0.758]]}, "structure_after_r2scan": {"lattice_angstrom": [[11.782, 0.0, 0.0], [0.0, 11.782, 0.0], [0.0, 0.0, 32.249]], "sites_fractional": [["Ga", 0.9488, 0.0054, 0.4606], ["In", 0.2972, 0.2781, 0.4566], ["Ga", 0.9855, 0.4747, 0.4609], ["In", 0.2567, 0.7783, 0.4464], ["Ga", 0.4588, 0.9819, 0.456], ["In", 0.7575, 0.295, 0.4564], ["Ga", 0.4722, 0.5048, 0.4562], ["In", 0.7055, 0.6879, 0.4567], ["As", 0.1154, 0.3616, 0.4145], ["As", 0.3852, 0.1256, 0.4069], ["As", 0.0824, 0.8779, 0.4142], ["As", 0.3718, 0.628, 0.4067], ["As", 0.5989, 0.3807, 0.4105], ["As", 0.8628, 0.135, 0.4114], ["As", 0.6025, 0.8584, 0.4147], ["As", 0.879, 0.6123, 0.4144], ["Ga", 0.9984, 0.2465, 0.3664], ["In", 0.2395, 0.9966, 0.3671], ["Ga", 0.9894, 0.7432, 0.3662], ["In", 0.2379, 0.49, 0.3656], ["Ga", 0.5006, 0.2474, 0.3634], ["In", 0.738, 0.9894, 0.3679], ["Ga", 0.4975, 0.7473, 0.3638], ["In", 0.7453, 0.4954, 0.3652], ["As", 0.1151, 0.125, 0.3197], ["As", 0.385, 0.375, 0.3197], ["As", 0.1151, 0.625, 0.3197], ["As", 0.385, 0.875, 0.3197], ["As", 0.6151, 0.125, 0.3197], ["As", 0.885, 0.375, 0.3197], ["As", 0.6151, 0.625, 0.3197], ["As", 0.885, 0.875, 0.3197], ["Ga", 0.0, 0.0, 0.274], ["In", 0.25, 0.25, 0.274], ["Ga", 0.0, 0.5, 0.274], ["In", 0.25, 0.75, 0.274], ["Ga", 0.5, 0.0, 0.274], ["In", 0.75, 0.25, 0.274], ["Ga", 0.5, 0.5, 0.274], ["In", 0.75, 0.75, 0.274], ["As", 0.1151, 0.375, 0.2283], ["As", 0.385, 0.125, 0.2283], ["As", 0.1151, 0.875, 0.2283], ["As", 0.385, 0.625, 0.2283], ["As", 0.6151, 0.375, 0.2283], ["As", 0.885, 0.125, 0.2283], ["As", 0.6151, 0.875, 0.2283], ["As", 0.885, 0.625, 0.2283], ["Ga", 0.0, 0.25, 0.1827], ["In", 0.25, 0.0, 0.1827], ["Ga", 0.0, 0.75, 0.1827], ["In", 0.25, 0.5, 0.1827], ["Ga", 0.5, 0.25, 0.1827], ["In", 0.75, 0.0, 0.1827], ["Ga", 0.5, 0.75, 0.1827], ["In", 0.75, 0.5, 0.1827], ["As", 0.1151, 0.125, 0.137], ["As", 0.385, 0.375, 0.137], ["As", 0.1151, 0.625, 0.137], ["As", 0.385, 0.875, 0.137], ["As", 0.6151, 0.125, 0.137], ["As", 0.885, 0.375, 0.137], ["As", 0.6151, 0.625, 0.137], ["As", 0.885, 0.875, 0.137], ["Ga", 0.0028, 0.003, 0.0909], ["In", 0.2569, 0.2405, 0.09], ["Ga", 0.0027, 0.498, 0.0926], ["In", 0.2489, 0.7524, 0.0912], ["Ga", 0.508, 0.9949, 0.0919], ["In", 0.753, 0.245, 0.0887], ["Ga", 0.5067, 0.4979, 0.0923], ["In", 0.7537, 0.7483, 0.0908], ["As", 0.1205, 0.376, 0.0467], ["As", 0.3931, 0.1136, 0.0425], ["As", 0.1222, 0.8868, 0.0461], ["As", 0.4034, 0.6372, 0.0471], ["As", 0.6276, 0.3842, 0.0443], ["As", 0.8914, 0.1195, 0.0388], ["As", 0.6545, 0.9083, 0.0476], ["As", 0.8913, 0.6179, 0.0473], ["Ga", 0.9947, 0.2653, 0.9989], ["In", 0.261, 0.9916, 0.9916], ["Ga", 0.0035, 0.7518, 0.006], ["In", 0.2882, 0.4798, 0.0113], ["Ga", 0.5012, 0.2637, 0.0045], ["In", 0.8538, 0.9754, 0.9762], ["Ga", 0.5215, 0.7918, 0.014], ["In", 0.773, 0.4943, 0.9945], ["Mg", 0.5885, 0.4415, 0.7662], ["O", 0.3827, 0.1473, 0.7313], ["Mg", 0.9653, 0.9317, 0.5455], ["O", 0.7696, 0.9666, 0.7389], ["Hf", 0.0734, 0.3712, 0.7815], ["Hf", 0.2264, 0.7446, 0.6886], ["O", 0.2237, 0.7514, 0.8909], ["O", 0.0471, 0.4102, 0.6392], ["Hf", 0.2836, 0.2899, 0.8415], ["N", 0.6619, 0.7453, 0.6013], ["O", 0.7257, 0.7422, 0.5175], ["Hf", 0.9948, 0.0872, 0.8066], ["N", 0.9986, 0.5196, 0.7993], ["O", 0.7375, 0.0329, 0.9272], ["Mg", 0.0088, 0.4039, 0.9335], ["O", 0.1301, 0.3309, 0.5218], ["N", 0.3922, 0.1393, 0.8182], ["Mg", 0.8849, 0.2741, 0.7293], ["Mg", 0.3858, 0.2859, 0.9298], ["Mg", 0.4863, 0.4415, 0.8594], ["O", 0.049, 0.836, 0.6915], ["O", 0.9457, 0.2863, 0.5753], ["O", 0.5043, 0.9714, 0.7499], ["O", 0.5279, 0.2893, 0.7525], ["Hf", 0.8207, 0.6539, 0.5983], ["O", 0.6078, 0.347, 0.8841], ["O", 0.2043, 0.8614, 0.6389], ["Mg", 0.8763, 0.3608, 0.6381], ["Mg", 0.6062, 0.1497, 0.5329], ["Hf", 0.9945, 0.5725, 0.8602], ["Mg", 0.5967, 0.9246, 0.9208], ["O", 0.3946, 0.6208, 0.9228], ["Hf", 0.1098, 0.6486, 0.7745], ["O", 0.2198, 0.2464, 0.7795], ["O", 0.5808, 0.5853, 0.8674], ["Mg", 0.1083, 0.978, 0.7079], ["O", 0.9043, 0.4342, 0.884], ["Mg", 0.5919, 0.2273, 0.6182], ["O", 0.6516, 0.1252, 0.8181], ["O", 0.5269, 0.0592, 0.892], ["O", 0.419, 0.7554, 0.5961], ["N", 0.9336, 0.2413, 0.7943], ["N", 0.9878, 0.7689, 0.7826], ["N", 0.3868, 0.4066, 0.8094], ["Hf", 0.6751, 0.9106, 0.5171], ["O", 0.3949, 0.8158, 0.6861], ["Hf", 0.3526, 0.8495, 0.5448], ["N", 0.331, 0.9061, 0.4813], ["O", 0.038, 0.1291, 0.8628], ["N", 0.8921, 0.3718, 0.4901], ["O", 0.6098, 0.1408, 0.6712], ["N", 0.2554, 0.9523, 0.8236], ["Mg", 0.3411, 0.1612, 0.559], ["O", 0.492, 0.2283, 0.5677], ["Hf", 0.3031, 0.7887, 0.833], ["O", 0.8062, 0.2103, 0.8781], ["O", 0.3762, 0.3496, 0.9847], ["Hf", 0.2006, 0.014, 0.6179], ["O", 0.6766, 0.0128, 0.5646], ["O", 0.3404, 0.4079, 0.8901], ["O", 0.9275, 0.5314, 0.5637], ["Mg", 0.6221, 0.2953, 0.7011], ["Hf", 0.645, 0.1809, 0.9004], ["Hf", 0.878, 0.7954, 0.8278], ["Mg", 0.3536, 0.2562, 0.6445], ["O", 0.8652, 0.2123, 0.6712], ["N", 0.8568, 0.7194, 0.657], ["N", 0.2797, 0.5972, 0.6571], ["O", 0.5616, 0.925, 0.6542], ["Mg", 0.7322, 0.9887, 0.7982], ["Hf", 0.4297, 0.9955, 0.6902], ["O", 0.2704, 0.9618, 0.7212], ["N", 0.244, 0.9619, 0.9284], ["O", 0.8458, 0.9435, 0.4988], ["Hf", 0.5751, 0.7551, 0.84], ["O", 0.3486, 0.0852, 0.6463], ["N", 0.2834, 0.9953, 0.5629], ["N", 0.7147, 0.4264, 0.8103], ["O", 0.292, 0.1818, 0.894], ["Hf", 0.5789, 0.6606, 0.5503], ["Hf", 0.568, 0.6577, 0.9275], ["O", 0.1025, 0.5252, 0.9097], ["N", 0.0324, 0.3542, 0.7206], ["O", 0.7857, 0.5114, 0.6387], ["N", 0.7053, 0.8206, 0.8078], ["Mg", 0.4517, 0.7845, 0.7437], ["O", 0.5737, 0.5938, 0.4861], ["Mg", 0.8272, 0.5443, 0.7856], ["Hf", 0.5216, 0.1303, 0.7773], ["Hf", 0.7187, 0.5978, 0.6884], ["Mg", 0.3536, 0.8018, 0.9256], ["Mg", 0.8815, 0.0598, 0.8898], ["O", 0.2326, 0.7254, 0.5467], ["O", 0.7219, 0.3238, 0.6014], ["Mg", 0.95, 0.1113, 0.6308], ["N", 0.179, 0.5164, 0.5714], ["O", 0.0818, 0.5743, 0.4914], ["O", 0.7031, 0.533, 0.5615], ["Hf", 0.0614, 0.6338, 0.5498], ["O", 0.823, 0.6182, 0.8443], ["O", 0.3068, 0.1614, 0.5016], ["N", 0.5066, 0.8087, 0.9591], ["Hf", 0.3158, 0.6097, 0.5938], ["N", 0.2164, 0.6105, 0.8303], ["Hf", 0.2681, 0.0598, 0.7733], ["Mg", 0.8179, 0.7196, 0.923], ["O", 0.6923, 0.2847, 0.5175], ["O", 0.5782, 0.0339, 0.4894], ["Hf", 0.2548, 0.5681, 0.8902], ["Mg", 0.7177, 0.8068, 0.7444], ["O", 0.8772, 0.9793, 0.8315], ["Mg", 0.9429, 0.723, 0.7155], ["O", 0.0344, 0.0009, 0.5948], ["Hf", 0.7568, 0.0775, 0.6919], ["O", 0.0433, 0.0626, 0.5028], ["Mg", 0.1339, 0.2267, 0.6987], ["Mg", 0.9568, 0.2829, 0.8594], ["N", 0.4393, 0.8506, 0.868], ["Hf", 0.5292, 0.7556, 0.6473], ["O", 0.9035, 0.3828, 0.9791], ["Hf", 0.1412, 0.4669, 0.6884], ["Mg", 0.2136, 0.0315, 0.5036], ["Mg", 0.1268, 0.113, 0.916], ["Mg", 0.4249, 0.489, 0.6736], ["N", 0.7137, 0.5745, 0.9411], ["N", 0.9684, 0.7447, 0.8815], ["N", 0.9056, 0.8103, 0.9655], ["O", 0.0975, 0.0974, 0.6653], ["O", 0.5613, 0.5815, 0.6571], ["O", 0.1226, 0.3436, 0.8456], ["Hf", 0.1142, 0.3567, 0.5839], ["O", 0.2384, 0.2471, 0.598], ["O", 0.997, 0.9965, 0.9287], ["O", 0.5452, 0.2227, 0.9513], ["Hf", 0.366, 0.0278, 0.87], ["N", 0.3717, 0.4186, 0.4882], ["O", 0.6911, 0.4481, 0.7161], ["O", 0.508, 0.3459, 0.651], ["Hf", 0.3533, 0.3281, 0.7455], ["O", 0.6659, 0.7795, 0.8986], ["O", 0.7368, 0.2033, 0.7399], ["N", 0.2707, 0.3424, 0.689], ["O", 0.1231, 0.731, 0.9682], ["N", 0.9601, 0.7673, 0.5773], ["Hf", 0.7308, 0.4722, 0.8692], ["N", 0.8377, 0.9798, 0.646], ["O", 0.0832, 0.6246, 0.7108], ["O", 0.6059, 0.7377, 0.7081], ["Hf", 0.8049, 0.3914, 0.5502], ["Hf", 0.9564, 0.8513, 0.6374], ["O", 0.0972, 0.0683, 0.7577], ["O", 0.4386, 0.4889, 0.7345], ["Mg", 0.6942, 0.9234, 0.6159], ["Mg", 0.7545, 0.2552, 0.8028], ["N", 0.4506, 0.7025, 0.8007], ["O", 0.0661, 0.2479, 0.9477], ["N", 0.2672, 0.7142, 0.7513], ["Hf", 0.3471, 0.5671, 0.7816], ["N", 0.4633, 0.5314, 0.5744], ["Mg", 0.4643, 0.3836, 0.5413], ["Mg", 0.0007, 0.2364, 0.5133], ["O", 0.522, 0.822, 0.5279], ["Mg", 0.6159, 0.4655, 0.615], ["Hf", 0.0743, 0.833, 0.9232], ["O", 0.8036, 0.6534, 0.7401], ["Mg", 0.2145, 0.4701, 0.5089], ["O", 0.2074, 0.4717, 0.7555]]}, "definitions": "The barrier for holes is the channel's valence edge less the insulator's, and that for electrons is the insulator's conduction edge less the channel's. By our own rule, the glass's valence edge passes over one filled level for every 20 anions, which in oxides usually puts it 0.2 to 0.7 eV under the highest, and with nitrogen can put it further. Its conduction edge passes over up to as many empty levels that are spread over fewer than ten atoms.", "run_times": ["r²SCAN and HSE06 on the channel's crystal in our DFT code (8 atoms): 279 s on 16 vCPUs (AMD EPYC).", "melt, quench and vibrations of the glass with PET-MAD, 6 runs (115 atoms): 2,309 to 3,335 s each on 4 vCPUs (AMD EPYC).", "r²SCAN relaxation of the glass in our DFT code, 6 runs (115 atoms): 183 to 632 s each on 16 vCPUs (AMD EPYC, Intel Xeon).", "levels of the glass in our DFT code, once with HSE06 and twice with dielectric-dependent PBE0, 6 runs (115 atoms): 439 to 1,338 s each on 16 vCPUs (AMD EPYC, Intel Xeon).", "melt and quench of the insulator on the channel with PET-MAD, 10 runs (255 atoms): 641 to 2,987 s each on 16 vCPUs (AMD EPYC, Intel Xeon).", "r²SCAN relaxation of the stack in our DFT code, 10 runs (255 atoms): 473 to 899 s each on 16 vCPUs (AMD EPYC, Intel Xeon)."]}